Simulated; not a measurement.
{"formula": "Ca2GaGeN", "space_group": "P2_1/m", "property": "dielectric response", "method": {"name": "r²SCAN perturbation theory, at 0 K", "program": "dft", "known_error": "In our tests against measurements, in r²SCAN, electronic permittivities of main-group and closed-shell compounds were typically 4% too high (65 crystals), and static ones from 20 to 40 were 16% off (20, mostly measured at room temperature)."}, "notes": ["The indices and the reflectance, at normal incidence, hold well below the gap and above the vibrations, and the polarisability is by Clausius and Mossotti's relation. A single permittivity is a mean over directions, and the single index and the reflectance follow from the mean electronic permittivity. The principal indices are listed lowest first, and the birefringence is their spread.", "Tensors have x along a and y in the plane of a and b, and a Born tensor is that of the atom at its site's listed position, with a row for each direction of the field. An element's sites are numbered in the structure's order.", "The listed frequencies are harmonic, at Γ and transverse, with each degenerate set given once. Stability away from Γ wasn't calculated."], "caution": "Some of these results are doubtful; see the notes after them.", "structure": {"cell": {"a": 6.644, "b": 3.91, "c": 8.175, "beta": 108.13}, "sites": [["Ca", "2e", 0.1799, 0.25, 0.3725], ["Ca", "2e", 0.1942, 0.25, 0.9673], ["Ga", "2e", 0.5327, 0.25, 0.7516], ["Ge", "2e", 0.6879, 0.25, 0.3017], ["N", "2e", 0.8307, 0.25, 0.8303]], "relaxed_in": "r²SCAN", "starting_structure": "a calculated one, made by putting other elements into a structure from the Materials Project or the Crystallography Open Database and relaxing it with the learned potential PET-OMat"}, "values": {"static_permittivity": 21.9, "electronic_permittivity": 11.4, "ionic_permittivity": 10.5, "refractive_index": 3.38, "principal_refractive_indices": [3.012, 3.136, 3.916], "birefringence": 0.905, "reflectance_below_the_gap": 0.295, "electronic_polarisability_Å3_per_formula_unit": 18.7, "static_permittivity_tensor": [[16.2, 0, -1.8], [0, 27.1, 0], [-1.8, 0, 22.4]], "electronic_permittivity_tensor": [[9.08, 0, -0.07], [0, 15.3, 0], [-0.07, 0, 9.83]], "born_charges_e": [{"site": "Ca1", "mean": 2.28, "tensor": [[2.45, 0, 0.04], [0, 2.11, 0], [-0.06, 0, 2.27]]}, {"site": "Ca2", "mean": 2.47, "tensor": [[2.65, 0, 0.21], [0, 2.1, 0], [0.22, 0, 2.67]]}, {"site": "Ga", "mean": 1.97, "tensor": [[1.47, 0, 0.17], [0, 3.37, 0], [0.15, 0, 1.08]]}, {"site": "Ge", "mean": -2.97, "tensor": [[-2.08, 0, 0.14], [0, -4.32, 0], [0.18, 0, -2.52]]}, {"site": "N", "mean": -3.74, "tensor": [[-4.48, 0, -0.56], [0, -3.26, 0], [-0.49, 0, -3.5]]}], "infrared_active_frequencies_cm-1": [106, 140, 147, 149, 175, 185, 243, 253, 265, 284, 311, 627], "permittivity_that_each_adds": [1.74, 0.0, 0.91, 0.87, 0.44, 1.01, 0.24, 0.64, 2.37, 0.49, 1.08, 0.69], "other_optical_frequencies_cm-1": [70, 87, 100, 126, 133, 172, 174, 178, 208, 242, 260, 278, 282, 309, 662], "highest_polar_longitudinal_frequency_cm-1": 697}, "ground_state": {"method": "r²SCAN", "program": "dft", "energy_above_hull_meV_per_atom": 0, "magnetic_order": "none"}, "notes_on_the_results": {"notes": ["The k-mesh may be coarse for the vibrations. It wasn't refined further, since a small error in their forces would change the static permittivity by under 4%.", "The least direct gap is only 0.95 eV in r²SCAN, whose gaps are usually too narrow, so the electronic permittivity and the figures that grow with it may be too large. In our tests r²SCAN's ε∞ was 7% above measurement in GaAs, but 29% in Cu₂O, whose band edge has d states.", "Of the 10.5 that the ions add to the mean permittivity, 2.37 comes from the vibration at 265 cm⁻¹ (kinetic energy 46% Ga, 29% Ge and 24% N), 1.74 from that at 106 cm⁻¹ (57% Ge and 38% Ga) and 1.08 from that at 311 cm⁻¹ (60% N and 30% Ca). The polar vibrations' mean frequency, weighted by what each adds and taken over inverse squares, is 174 cm⁻¹.", "The lowest optical vibration's kinetic energy is 59% Ga, 22% Ca and 17% Ge, and the highest one's 91% N.", "With so narrow a gap the electronic permittivity can be far off.", "The structure's symmetry forbids piezoelectricity.", "The remaining notes are on the crystal's structure and ground state.", "In r²SCAN, a gap as narrow as this crystal's is often half the real one, or less."]}, "run_times": {"this_property": ["r²SCAN DFPT Γ-point phonons, permittivity and Born charges with their ground state (10 atoms, 120 k-points, 768-point k-mesh for the density and further k-points of its own for the field's response): 3.3 min on 16 vCPUs (AMD EPYC)."]}}